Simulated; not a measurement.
{"formula": "Ta2AlC", "space_group": "P6_3/mmc", "property": "core-level shift in X-ray photoemission", "of": {"line": "C 1s", "reference": "graphite, in space group 194"}, "method": {"name": "r²SCAN without spin–orbit coupling, with a core electron lifted to the Fermi level on one atom in a supercell of 72 atoms, and the valence electrons relaxed (ΔSCF). Our own script subtracts the reference crystal's result", "program": "VASP 6.6.1", "known_error": "In our tests on 43 lines of metals it missed the measured shifts by 0.3 eV on average, and Pd's and Pt's in intermetallics were about 0.6 too high."}, "notes": ["A positive shift is a higher binding energy than the reference's. The initial-state part is from the level's depth in the ground state, and the screening part is positive where the hole is screened less well than in the reference. Satellites, vibrations and surfaces are left out.", "The level's depth is from the crystal's own cell, and the screening part from two runs of the supercell with the same settings, with the hole and without. There the hole's atom is a species of its own, and the others may have softer PAW files.", "The reference was calculated at its measured structure."], "structure": {"cell": {"a": 3.075, "c": 13.931}, "sites": [["Ta", "4f", "1/3", "2/3", 0.5904], ["Al", "2c", "1/3", "2/3", 0.25], ["C", "2a", 0, 0, 0]], "relaxed_in": "r²SCAN", "starting_structure": "a calculated one from the Materials Project"}, "values": {"binding_energy_from_the_fermi_level_eV": 283.16, "binding_energy_shift_eV": -1.24, "initial_state_part_eV": -0.16, "screening_part_eV": -1.08, "counted_from": "the Fermi level", "reference_counted_from": "the Fermi level"}, "ground_state": {"method": "r²SCAN", "program": "our DFT code", "energy_above_hull_meV_per_atom": 5, "magnetic_order": "none"}, "run_times": {"this_property": ["VASP, r²SCAN ground state with its core levels, 2 runs: 23 s (4 atoms, 7,290 k-points) and 37 s (8 atoms, 1,024 k-points) on 16 vCPUs (AMD EPYC).", "VASP, r²SCAN ΔSCF core-level binding energy from a ground state and a core-hole run, 2 runs (48 k-points): 6.3 min (96 atoms) and 14 min (72 atoms) on 16 vCPUs.", "Together these used 5.6 vCPU-hours.", "Its runs, timed or not, include those on its reference."]}}